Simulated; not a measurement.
{"formula": "Hf3CN2", "space_group": "P-3m1", "property": "plasma frequency and Fermi velocity", "method": {"name": "r²SCAN", "program": "The DFT code and BoltzTraP2 26.3.1", "known_error": "In our tests on 28 metals, its plasma frequencies missed the measured ones by 13% in the median and were mostly too high, most of all in the magnets Fe and FeSn, at 1.7 and 2.6 times the measured."}, "notes": ["BoltzTraP2 interpolated the bands from 6341 irreducible k-points. The sums over the Fermi surface are at 300 K, without spin–orbit coupling. The plasma frequency is Drude's, unscreened. All electrons are taken to have one mean free path λ, which isn't calculated. Correlations that make electrons heavier are left out."], "values": {"plasma_frequency_eV": 7.48, "rms_fermi_velocity_1e5_m_per_s": 9.94, "resistivity_times_mean_free_path_1e-16_ohm_m2": 8.98, "lowest_plasma_frequency_eV": 7.32, "highest_plasma_frequency_eV": 7.57, "resistivity_times_mean_free_path_along_best_axis_1e-16_ohm_m2": 8.83, "resistivity_times_mean_free_path_along_worst_axis_1e-16_ohm_m2": 9.3}, "structure": {"cell": {"a": 3.231, "c": 7.907}, "sites": [["Hf", "1a", 0, 0, 0], ["Hf", "2d", "1/3", "2/3", 0.3366], ["C", "1b", 0, 0, 0.5], ["N", "2d", "1/3", "2/3", 0.8393]], "relaxed_in": "r²SCAN", "starting_structure": "a calculated one from the Open Quantum Materials Database"}, "ground_state": {"method": "r²SCAN", "program": "dft", "energy_above_hull_meV_per_atom": 18, "magnetic_order": "none"}, "notes_on_the_results": {"notes": ["The plasma frequency is 7.57 eV in the ab plane and 7.32 along c, with a root mean square of 7.48. On their own k-mesh, these sums have 0.26 states per eV and atom at the Fermi level.", "The resistivity times λ is 8.83 × 10⁻¹⁶ Ω m² in the ab plane and 9.30 along c, with a harmonic mean of 8.98.", "The remaining notes are on the crystal's structure and ground state.", "Another structure of this formula, one from Alexandria in space group Immm, lies 16 meV per atom below the crystal."]}, "run_times": {"this_property": ["r²SCAN single point with band energies, 6 runs (6 atoms, 576 k-points): from 10 s (bands at 119 k-points) to 19 s (bands at 320 k-points) on 4 vCPUs (AMD EPYC), summing to 92 s.", "r²SCAN single point with band energies, 5 runs (6 atoms, 576 k-points): from 11 s (bands at 846 k-points) to 22 s (bands at 2,113 k-points) on 16 vCPUs (AMD EPYC), summing to 86 s.", "BoltzTraP2, band interpolation and Boltzmann transport, 4 runs (6 atoms, 3 bands): from 9 s (119 irreducible k-points) to 30 s (2,234 irreducible k-points) on 4 vCPUs (AMD EPYC), summing to 58 s.", "BoltzTraP2, band interpolation and Boltzmann transport (6 atoms, 3 bands, 6,341 irreducible k-points): 2.9 min on 32 vCPUs (AMD EPYC).", "Together these used 2.1 vCPU-hours."]}}